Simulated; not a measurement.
{"material": "ZrO2 with Gd on 6.25% of the cation sites and Nb on 6.25% of the cation sites, stress-free", "series": ["Fluorite oxides with 2 Gd on cation sites and 2 Nb on cation sites, in a cell of 32 formula units, stress-free: the host changes", "ZrO2 with 2 X on cation sites and 2 Nb on cation sites, in a cell of 32 formula units, stress-free: the element X changes", "ZrO2 with n Gd on cation sites and n Nb on cation sites, in a cell of 32 formula units, stress-free: the number n changes"], "method": "Plane-wave PAW DFT in our DFT code, with static nuclei, in a neutral periodic cell of 32 formula units, Zr28Gd2Nb2O64. Structures were searched with the learned potential PET-MAD, which also proposed the steps, and relaxed on r²SCAN+rVV10's forces at the k-point (¼, ¼, ¼). Values in r²SCAN, PBEsol and LDA are each relaxed again in that functional, on its own lattice, and HSE06's are single points on the r²SCAN+rVV10 structures. Energies, gaps and charges are taken on four k-points that include Γ, after a search for lower electronic states, which also tries spin in the main method, and in the others if the gap is narrow. A gap is between the last filled and the first empty level there, a defect's included. The smooth cutoff is centred at 570 eV, or 510 eV in HSE06. The cell's edges are free and its angles held. The polar phase's long axis is a, its polar and spacer layers alternate along b, and its polar axis is c. Space groups are those of the pure oxides. The starting state was tested for a plateau by relaxing its atoms further, towards 0.001 eV/Å, and then its cell if they moved, and any fall of over 0.5 meV per formula unit was kept. The reversed states and any minimum on a route weren't tested so. The cations are in one fixed quasi-random arrangement. The 4f shell of Gd is held in the core. Coordinations are Hoppe's effective ones, with their weighted bond lengths. The dopants' and vacancies' sites aren't searched again in the reversed state, so it can differ in energy. Uniform reversal is a climbing elastic band on which the rows of anions along c are held in step, as is the ions' net shift along a and b. The atoms are otherwise free. A barrier is its top over the starting state. That top wasn't tested for a second unstable direction, so a lower way may lie beside it. The polarisation is half the charge that a reversal moves along c, by Berry phases. Those phases, and the images' and the reversed state's energies, are at (¼, ¼, ¼). The steepest slope is the field along c at which the band's own path would run downhill throughout. Nothing is relaxed in a field, so it only estimates the intrinsic coercive field. Real films switch by nuclei and moving walls, at lower fields. The free path holds no atoms, and its barrier depends on the cell's size. It was searched with PET-MAD, on which its way between the saddles rests. The other methods have only the saddle that is highest in the main one.", "known_errors": ["The checks against measurements give mean differences, for r²SCAN+rVV10 unless another method is named. Our marks were set beforehand. A value's is in brackets, and changes between compositions or stresses have to be within 50% of their size, with 80% going the right way.", "The polarisation by the tetragonal route, against spontaneous ones inferred from Y-doped HfO2 films: 12% off on 3 values (mark 20%). This met our marks.", "That polarisation, against √3 times the remanent one of (111) HfO2 films with Ce, Y or Zr: 2.1 times as large on 5 values (mark 20%); the changes are 46% off; 2 of 2 go the right way. This missed our marks. A remanent value counts only the part of a film that is polar and switches.", "The steepest slope of a uniform reversal's energy against its polarisation, on the route where it's least, against the coercive fields along c of (111) HfO2 films with Ce, Y or Zr: 7.7 times as large on 5 values (mark 50%). This missed our marks. Films switch by nuclei and moving walls.", "Barriers have no measured values. Other dopants weren't checked, nor the effects of vacancies or strain.", "VASP's r²SCAN+rVV10 differs by 4% on 22 barriers (of 74 meV per formula unit on average).", "In undoped crystals, on 24 barriers (of 106 meV per formula unit on average), the differences from the RPA are 5% for r²SCAN+rVV10, 7% for r²SCAN, 5% for PBEsol, 9% for LDA and 12% for HSE06.", "The free path is searched twice, the second time harder, and the lower sound one is kept. ", "Our DFT code warns that the Berry phases' mesh is coarse, but 2×2×4 k-points changed 15 polarisations by 0.3% at most.", "Another quasi-random arrangement of the dopants changed 48 uniform barriers by 11% on average, and 37 meV per formula unit at most."], "starting_state": {"r²SCAN+rVV10": {"a_b_c_A": [5.281, 5.075, 5.097], "volume_per_cation_site_A3": 34.15, "by_element": {"Gd": {"coordination": 6.8, "bond_A": 2.292, "bader_charge_e": 2.21}, "Zr": {"coordination": 6.7, "bond_A": 2.146, "bader_charge_e": 2.69}, "Nb": {"coordination": 6.4, "bond_A": 2.042, "bader_charge_e": 2.88}, "O": {"coordination": 3.3, "bond_A": 2.142, "bader_charge_e": -1.33}}, "mean_anion_shifts_from_fluorite_A": {"tetragonal_along_a": 0.358, "polar_along_c": 0.286, "antipolar_along_c": 0.276}}, "gap_eV": {"r²SCAN+rVV10": 3.58, "HSE06": 4.68}}, "uniform_reversal": {"by the tetragonal structure": {"motion": "The threefold oxygens go back through their fluorite sites, and the same layers end polar.", "barrier_meV_per_formula_unit": {"r²SCAN+rVV10": 28.8, "r²SCAN": 27.1, "PBEsol": 29.1, "HSE06": 25.6}, "polarisation_uC_per_cm2": {"r²SCAN+rVV10": 53.0, "r²SCAN": 50.5, "PBEsol": 53.7, "LDA": 55.9}, "steepest_slope_as_a_field_there_and_back_MV_per_cm": {"r²SCAN+rVV10": [8.2, 8.5], "r²SCAN": [7.9, 7.9], "PBEsol": [8.6, 9.0], "LDA": [8.6, 9.3]}, "reversed_state's_energy_meV_per_formula_unit": {"r²SCAN+rVV10": -3.8, "r²SCAN": -3.8, "PBEsol": -3.6, "LDA": -3.6}, "r²SCAN+rVV10": {"tetragonal_minimum": "yes", "anions'_mean_travel_against_the_cations_A": 0.571, "effective_charge_of_an_anion_over_that_travel_e": -1.98, "images": {"charge_switched_uC_per_cm2": [0.0, 7.4, 15.2, 25.8, 31.7, 41.0, 53.0, 66.2, 79.3, 84.6, 91.4, 98.6, 106.0], "energy_meV_per_formula_unit": [0.0, 5.9, 19.1, 28.8, 26.4, 15.9, 7.3, 16.4, 27.0, 24.6, 14.8, 2.2, -3.8], "largest_force_left_eV_per_A": 0.08}}, "top": {"r²SCAN+rVV10": {"a_b_c_A": [5.265, 5.105, 5.108], "volume_per_cation_site_A3": 34.32, "by_element": {"Gd": {"coordination": 7.3, "bond_A": 2.32, "bader_charge_e": 2.22}, "Zr": {"coordination": 6.3, "bond_A": 2.136, "bader_charge_e": 2.69}, "Nb": {"coordination": 4.9, "bond_A": 1.968, "bader_charge_e": 2.86}, "O": {"coordination": 3.1, "bond_A": 2.131, "bader_charge_e": -1.34}}, "mean_anion_shifts_from_fluorite_A": {"tetragonal_along_a": 0.313, "polar_along_c": 0.139, "antipolar_along_c": 0.108}}, "gap_eV": {"r²SCAN+rVV10": 3.75, "HSE06": 4.85}}}, "with the layers changing roles": {"motion": "The spacer layers turn polar as the polar ones turn into spacers. Halfway is the Pbcn structure, or the tetragonal one where the antipolar shift vanishes.", "barrier_meV_per_formula_unit": {"r²SCAN+rVV10": 31.4, "r²SCAN": 29.1, "PBEsol": 31.8, "HSE06": 28.7}, "polarisation_uC_per_cm2": {"r²SCAN+rVV10": 53.3, "r²SCAN": 50.8, "PBEsol": 53.9, "LDA": 56.1}, "steepest_slope_as_a_field_there_and_back_MV_per_cm": {"r²SCAN+rVV10": [7.8, 9.3], "r²SCAN": [7.0, 8.6], "PBEsol": [8.5, 9.2], "LDA": [8.4, 9.6]}, "reversed_state's_energy_meV_per_formula_unit": {"r²SCAN+rVV10": -2.0, "r²SCAN": -1.9, "PBEsol": -1.8, "LDA": -1.7}, "antipolar_shift_near_halfway_A": {"r²SCAN+rVV10": 0.0, "r²SCAN": 0.0, "PBEsol": 0.01, "LDA": 0.01}, "r²SCAN+rVV10": {"anions'_mean_travel_against_the_cations_A": 0.574, "effective_charge_of_an_anion_over_that_travel_e": -1.98, "images": {"charge_switched_uC_per_cm2": [0.0, 6.2, 12.4, 18.7, 25.5, 27.1, 40.2, 53.7, 65.3, 73.7, 79.4, 88.0, 94.0, 100.3, 106.5], "energy_meV_per_formula_unit": [0.0, 4.2, 13.6, 23.4, 28.6, 28.8, 20.3, 12.7, 20.4, 28.8, 31.3, 24.6, 13.2, 2.5, -2.0], "largest_force_left_eV_per_A": 0.08}}, "top": {"r²SCAN+rVV10": {"a_b_c_A": [5.266, 5.105, 5.105], "volume_per_cation_site_A3": 34.31, "by_element": {"Gd": {"coordination": 7.2, "bond_A": 2.318, "bader_charge_e": 2.22}, "Zr": {"coordination": 6.3, "bond_A": 2.135, "bader_charge_e": 2.69}, "Nb": {"coordination": 5.4, "bond_A": 1.995, "bader_charge_e": 2.87}, "O": {"coordination": 3.1, "bond_A": 2.131, "bader_charge_e": -1.34}}, "mean_anion_shifts_from_fluorite_A": {"tetragonal_along_a": 0.312, "polar_along_c": -0.133, "antipolar_along_c": 0.104}}, "gap_eV": {"r²SCAN+rVV10": 3.63, "HSE06": 4.73}}}, "across the cation planes": {"motion": "The threefold oxygens go on through a plane of cations, by the Pbcm structure. That moves charge the opposite way to the other two routes.", "barrier_meV_per_formula_unit": {"r²SCAN+rVV10": 119.9, "r²SCAN": 132.4, "PBEsol": 124.9, "LDA": 122.4, "HSE06": 152.3}, "polarisation_uC_per_cm2": {"r²SCAN+rVV10": 66.3, "r²SCAN": 68.1, "PBEsol": 66.3, "LDA": 66.0}, "steepest_slope_as_a_field_there_and_back_MV_per_cm": {"r²SCAN+rVV10": [13.3, 13.2], "r²SCAN": [14.2, 14.0], "PBEsol": [14.2, 14.2], "LDA": [14.2, 14.3]}, "reversed_state's_energy_meV_per_formula_unit": {"r²SCAN+rVV10": 0.9, "r²SCAN": 1.0, "PBEsol": 0.7, "LDA": 0.6}, "r²SCAN+rVV10": {"anions'_mean_travel_against_the_cations_A": 0.702, "effective_charge_of_an_anion_over_that_travel_e": -2.02, "images": {"charge_switched_uC_per_cm2": [0.0, 8.6, 19.5, 32.9, 48.5, 66.0, 84.3, 100.5, 113.7, 124.1, 132.7], "energy_meV_per_formula_unit": [0.0, 7.6, 32.5, 70.1, 105.3, 119.7, 104.6, 69.0, 32.0, 8.4, 0.9], "largest_force_left_eV_per_A": 0.07}}, "top": {"r²SCAN+rVV10": {"a_b_c_A": [5.3, 5.018, 5.014], "volume_per_cation_site_A3": 33.34, "by_element": {"Gd": {"coordination": 6.9, "bond_A": 2.31, "bader_charge_e": 2.2}, "Zr": {"coordination": 6.2, "bond_A": 2.131, "bader_charge_e": 2.67}, "Nb": {"coordination": 5.7, "bond_A": 1.996, "bader_charge_e": 2.86}, "O": {"coordination": 3.0, "bond_A": 2.114, "bader_charge_e": -1.33}}, "mean_anion_shifts_from_fluorite_A": {"tetragonal_along_a": 0.37, "polar_along_c": 0.624, "antipolar_along_c": 0.625}}, "gap_eV": {"r²SCAN+rVV10": 3.7, "HSE06": 4.75}}}}, "easiest_uniform_route": {"r²SCAN+rVV10": "by the tetragonal structure", "r²SCAN": "by the tetragonal structure or with the layers changing roles (within 2 meV)", "PBEsol": "by the tetragonal structure", "HSE06": "by the tetragonal structure"}, "lowest_free_path_found": {"search": "PET-MAD relaxed 14 paths, towards 3 reversed states. The one that was kept, by its r²SCAN+rVV10 top, began as the route with the layers changing roles, taken as a moving front. It has 2 high summits in PET-MAD, of which r²SCAN+rVV10 refined 2.", "barrier_meV_per_formula_unit": {"r²SCAN+rVV10": 25.4, "r²SCAN": 23.6, "PBEsol": 25.9, "LDA": 24.0, "HSE06": 22.6}, "r²SCAN+rVV10": {"barrier_eV_per_cell": 0.81, "barrier_over_the_lowest_uniform_one": 0.88, "rows_of_oxygen_at_the_top": {"under a fifth of the way": 8, "on their way": 8, "over four fifths of the way": 0}}, "top": {"r²SCAN+rVV10": {"a_b_c_A": [5.261, 5.103, 5.108], "volume_per_cation_site_A3": 34.29, "by_element": {"Gd": {"coordination": 7.3, "bond_A": 2.325, "bader_charge_e": 2.22}, "Zr": {"coordination": 6.4, "bond_A": 2.139, "bader_charge_e": 2.69}, "Nb": {"coordination": 5.0, "bond_A": 1.971, "bader_charge_e": 2.86}, "O": {"coordination": 3.1, "bond_A": 2.133, "bader_charge_e": -1.34}}, "mean_anion_shifts_from_fluorite_A": {"tetragonal_along_a": 0.31, "polar_along_c": 0.136, "antipolar_along_c": 0.107}}, "gap_eV": {"r²SCAN+rVV10": 3.76, "HSE06": 4.86}}}, "changes": {"from": "ZrO2, stress-free", "the barrier to uniform reversal by the tetragonal structure, in meV per formula unit": {"r²SCAN+rVV10": -13.4, "r²SCAN": -13.7, "PBEsol": -12.4, "HSE06": -15.5, "methods_agree_on_the_sign": "yes"}, "the barrier to uniform reversal with the layers changing roles, in meV per formula unit": "Not compared, as the two cases' bands pass by different structures halfway.", "the barrier to uniform reversal across the cation planes, in meV per formula unit": {"r²SCAN+rVV10": -9.2, "r²SCAN": -10.0, "PBEsol": -9.9, "LDA": -8.3, "HSE06": -11.5, "methods_agree_on_the_sign": "yes"}, "the barrier on the lowest free path found, in meV per formula unit": {"r²SCAN+rVV10": -16.8, "r²SCAN": -17.2, "PBEsol": -15.7, "LDA": -14.3, "HSE06": -18.3, "methods_agree_on_the_sign": "yes", "note": "The two paths lead to different reversed states, by different routes, which the methods can rank differently. The two paths differ in kind, as only one has its rows in step at its top."}, "the polarisation that reverses by the tetragonal structure, in μC/cm²": {"r²SCAN+rVV10": -0.7, "r²SCAN": -1.2, "PBEsol": -0.8, "LDA": -0.5, "methods_agree_on_the_sign": "yes"}, "the polarisation that reverses across the cation planes, in μC/cm²": {"r²SCAN+rVV10": -0.2, "r²SCAN": 0.3, "PBEsol": 0.1, "LDA": -0.1, "methods_agree_on_the_sign": "too close to tell"}}, "r²SCAN+rVV10_structure_at_the_top_by_the_tetragonal_structure": {"cell_A": [[10.53, 0.0, 0.0], [0.0, 10.21, 0.0], [0.0, 0.0, 10.215]], "fractional_positions": {"Gd": "0.0056 0.0018 0.0153; 0.5074 0.4972 0.5138", "Zr": "0.0091 0.0064 0.5093; 0.9925 0.2497 0.2610; 0.9975 0.2462 0.7582; 0.0024 0.5026 0.0100; 0.0078 0.5036 0.5101; 0.9931 0.7475 0.2632; 0.9905 0.7465 0.7596; 0.2446 0.0039 0.2565; 0.2411 0.0031 0.7574; 0.2581 0.2416 0.0037; 0.2598 0.2456 0.5087; 0.2400 0.5040 0.7613; 0.2592 0.7476 0.0118; 0.2555 0.7480 0.5080; 0.5088 0.0043 0.0119; 0.5059 0.0015 0.5068; 0.4956 0.2467 0.2609; 0.4927 0.2429 0.7603; 0.5072 0.5071 0.0076; 0.4981 0.7463 0.2568; 0.7420 0.0096 0.2603; 0.7477 0.0016 0.7638; 0.7586 0.2488 0.0084; 0.7595 0.2453 0.5148; 0.7400 0.5064 0.2575; 0.7464 0.5009 0.7594; 0.7613 0.7523 0.0101; 0.7587 0.7432 0.5065", "Nb": "0.2406 0.5032 0.2570; 0.4912 0.7466 0.7575", "O": "0.1475 0.1389 0.1435; 0.1061 0.1403 0.3901; 0.1462 0.1299 0.6353; 0.1161 0.1429 0.8840; 0.0816 0.3967 0.1625; 0.1693 0.3972 0.3985; 0.0948 0.3834 0.6485; 0.1633 0.3929 0.9088; 0.1533 0.6254 0.1423; 0.1034 0.6371 0.3903; 0.1461 0.6320 0.6384; 0.0996 0.6352 0.8921; 0.1044 0.8751 0.1660; 0.1676 0.8969 0.4145; 0.0823 0.8899 0.6601; 0.1701 0.8846 0.9037; 0.3943 0.1277 0.1350; 0.3552 0.1012 0.3914; 0.3952 0.1209 0.6349; 0.3587 0.1060 0.8883; 0.3249 0.3726 0.1620; 0.4084 0.3395 0.4081; 0.3421 0.3674 0.6588; 0.4160 0.3517 0.9160; 0.3961 0.6212 0.1384; 0.3437 0.6075 0.3813; 0.3938 0.6319 0.6478; 0.3517 0.6100 0.8924; 0.3495 0.8740 0.1441; 0.4164 0.8476 0.4088; 0.3358 0.8652 0.6537; 0.4217 0.8497 0.9005; 0.6422 0.1344 0.1328; 0.6031 0.1294 0.3824; 0.6470 0.1185 0.6312; 0.6059 0.1386 0.8864; 0.5770 0.3971 0.1646; 0.6696 0.3812 0.4024; 0.6028 0.3743 0.6692; 0.6667 0.4040 0.9206; 0.6457 0.6334 0.1287; 0.6121 0.6396 0.3794; 0.6483 0.6345 0.6416; 0.5957 0.6450 0.8809; 0.5922 0.8916 0.1624; 0.6659 0.8944 0.4160; 0.5766 0.8814 0.6687; 0.6645 0.9006 0.9179; 0.8847 0.1297 0.1458; 0.8552 0.1127 0.3936; 0.8986 0.1167 0.6400; 0.8539 0.1236 0.8837; 0.8363 0.3715 0.1514; 0.9188 0.3564 0.4114; 0.8452 0.3629 0.6551; 0.9141 0.3618 0.9032; 0.8977 0.6250 0.1368; 0.8565 0.6106 0.3880; 0.8969 0.6151 0.6380; 0.8496 0.6140 0.8908; 0.8433 0.8683 0.1577; 0.9166 0.8560 0.4121; 0.8297 0.8585 0.6563; 0.9024 0.8564 0.8969"}}, "run_times": ["tighter r²SCAN+rVV10 relaxations of the phases in our DFT code, 12 runs (96 atoms): 58 to 200 s each on 8 vCPUs (AMD EPYC, Intel Xeon).", "one route's r²SCAN+rVV10 relaxations and elastic bands in our DFT code, with starts and steps from PET-MAD, 3 runs (96 atoms): 781 to 1,837 s each on 8 vCPUs (AMD EPYC).", "a search for paths with PET-MAD, and its r²SCAN+rVV10 saddles in our DFT code, 2 runs (96 atoms): 1,280 to 1,464 s each on 16 vCPUs (AMD EPYC).", "r²SCAN+rVV10 single points in our DFT code, with a search for lower electronic states and Bader charges (96 atoms): 847 s on 16 vCPUs (AMD EPYC).", "the phases, bands and saddle relaxed again in r²SCAN, in our DFT code, with steps from PET-MAD (96 atoms): 1,948 s on 8 vCPUs (AMD EPYC).", "tighter r²SCAN relaxations of the phases in our DFT code (96 atoms): 157 s on 8 vCPUs (AMD EPYC).", "r²SCAN single points in our DFT code, with a search for lower electronic states (96 atoms): 370 s on 16 vCPUs (Intel Xeon).", "the phases, bands and saddle relaxed again in PBEsol, in our DFT code, with steps from PET-MAD (96 atoms): 1,408 s on 8 vCPUs (AMD EPYC).", "tighter PBEsol relaxations of the phases in our DFT code (96 atoms): 203 s on 8 vCPUs (Intel Xeon).", "PBEsol single points in our DFT code, with a search for lower electronic states (96 atoms): 264 s on 16 vCPUs (AMD EPYC).", "the phases, bands and saddle relaxed again in LDA, in our DFT code, with steps from PET-MAD (96 atoms): 1,336 s on 8 vCPUs (AMD EPYC).", "tighter LDA relaxations of the phases in our DFT code (96 atoms): 112 s on 8 vCPUs (AMD EPYC).", "LDA single points in our DFT code, with a search for lower electronic states (96 atoms): 227 s on 16 vCPUs (AMD EPYC).", "HSE06 single points in our DFT code, with a search for lower electronic states (96 atoms): 57 s on one H200.", "r²SCAN+rVV10 single points in our DFT code, with a search for lower electronic states and Berry phases (96 atoms): 1,322 s on 16 vCPUs (AMD EPYC).", "r²SCAN single points in our DFT code, with a search for lower electronic states and Berry phases (96 atoms): 849 s on 16 vCPUs (AMD EPYC).", "PBEsol single points in our DFT code, with a search for lower electronic states and Berry phases (96 atoms): 637 s on 16 vCPUs (AMD EPYC).", "LDA single points in our DFT code, with a search for lower electronic states and Berry phases (96 atoms): 548 s on 16 vCPUs (AMD EPYC).", "r²SCAN+rVV10 single points in our DFT code, with a search for lower electronic states, 2 runs (96 atoms): 126 to 248 s each on 16 vCPUs (AMD EPYC, Intel Xeon)."]}